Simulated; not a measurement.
{"film": "amorphous In–Ga–Zn oxide (In:Ga:Zn = 1:3:2)", "defect": "none", "method": "Plane-wave PAW DFT in VASP 6.6.1, with the potentials In_d, Ga_d_GW, Zn, O and H, at 450 eV, in a periodic amorphous cell of about 72 metal atoms, made self-consistent at the one k-point (¼, ¼, ¼). Each run begins with a rough one in PBEsol, which in a charged cell gives a BRMIX warning, as it starts from neutral atoms. Every run is a single point at a structure that r²SCAN relaxed in our DFT code, in a cell that a learned potential had quenched. r²SCAN and LAK are meta-GGAs, and HSE06 is a screened hybrid. A quadrupole coupling, as NMR sees it, is C_Q = eQV_zz/h, where V_zz is the largest principal value in size of the electric field gradient at the nucleus, with the atoms at rest and no spin. η is that tensor's asymmetry, from 0 to 1, and near 1 the sign of C_Q means little. Q is 2.85783 for ²H, −25.58 for ¹⁷O, 772 for ¹¹⁵In, 107 for ⁷¹Ga and 122 for ⁶⁷Zn, in mb (Pyykkö, Mol. Phys. 116, 1328, 2018), the last good to 8%. The cores are frozen, so their polarisation is left out. Semicore r²SCAN frees the s and p shells under the metals' d shells, with their _sv_GW potentials at 520 eV. In, Ga and Zn count as bonded to O within 2.65, 2.35 and 2.5 Å, and to H within 2.45, 2.2 and 2.25, and H to O within 1.3.", "film's_making": "The film is modelled by 8 cubic, periodic and stoichiometric cells of 168 atoms, with no surface and no hydrogen of their own. A learned potential cooled each from a melt, at 10 K/ps from 1,900 to 700 K, at no pressure. r²SCAN relaxed the cells to zero pressure, though a cube keeps a shear stress of about 1 GPa, and aged them: it put a vacancy (neutral, and +2) or a proton at each O, or a hydride beside each metal atom, relaxed, undid that and relaxed again, and kept any form that was over 0.04 eV lower with no O–O or metal–metal bond. A wider search can still find lower ones. A sputtered or ALD film isn't made so, and its structure may differ.", "known_errors": "Against PySCF's r²SCAN with all electrons in 11 small molecules, the gradients at In, Ga and Zn were on average 10 to 12% too small with the usual potentials, and 2 to 4% with semicore ones, which free the next s and p shells. With either they were about 4% too small at O, and 3% too large at H. In four cells of amorphous InGaZnO₄, semicore potentials raised In's by 10%, Ga's by 9% and Zn's by 4%. No value here is corrected for that. In five defects' cells with the usual potentials, a cutoff of 600 eV or four k-points moved an element's in r²SCAN by under 1% on average. No larger cell was tried, and no second code has repeated a film.", "lab_check": "Against seven measured couplings of Zn, Ga and O in crystalline oxides and hydroxides, r²SCAN's median miss was 20%, which misses our bar of 15%, LAK's 20% and HSE06's 18%. r²SCAN's were 20 to 26% too small at three Ga, 43% at the one Zn, and up to 17% too large at three O. With semicore potentials, which we tried afterwards, its median miss was 18%. We found none at In or H, or in a film.", "series": "Quadrupole couplings: perfect cells of amorphous In–Ga–Zn oxide (In:Ga:Zn = 1:3:2)", "cell": {"name": "cell 3", "atoms": "In12 Ga36 Zn24 O96", "side_Å": 12.78, "film's_density_g/cm³": 5.48}, "¹¹⁵In": {"columns": "the atom (and its neighbours), its shortest and longest bonds in Å, C_Q in MHz in r²SCAN, LAK, HSE06 and semicore r²SCAN, and η in r²SCAN", "rows": ["0 (6 O) 2.09 2.32 -143 -142 -150 -153 0.60", "1 (6 O) 2.08 2.28 -171 -170 -179 -171 0.90", "2 (6 O) 2.09 2.41 -84 -84 88 -99 0.99", "3 (6 O) 2.12 2.25 112 111 120 128 0.50", "4 (5 O) 2.09 2.23 -118 -118 -126 -132 0.09", "5 (5 O) 2.05 2.25 -231 -228 -243 -244 0.28", "6 (5 O) 2.06 2.23 -258 -256 -274 -272 0.98", "7 (6 O) 2.10 2.40 -177 -175 -186 -186 0.52", "8 (6 O) 2.10 2.34 261 257 274 302 0.62", "9 (5 O) 2.06 2.55 244 240 258 274 0.97", "10 (5 O) 2.09 2.19 136 134 142 167 0.85", "11 (5 O) 2.09 2.30 183 181 195 201 0.91"], "mean_size_of_C_Q_MHz": {"all": {"r²SCAN": 176, "LAK": 175, "HSE06": 186, "semicore r²SCAN": 194}, "the 6 with 5 O": {"r²SCAN": 195, "LAK": 193, "HSE06": 206, "semicore r²SCAN": 215}, "the 6 with 6 O": {"r²SCAN": 158, "LAK": 156, "HSE06": 166, "semicore r²SCAN": 173}}}, "⁷¹Ga": {"columns": "the atom (and its neighbours), its shortest and longest bonds in Å, C_Q in MHz in r²SCAN, LAK, HSE06 and semicore r²SCAN, and η in r²SCAN", "rows": ["12 (4 O) 1.82 1.88 23.3 23.3 24.2 25.4 0.42", "13 (4 O) 1.83 1.88 20.2 20.1 20.9 22.1 0.36", "14 (4 O) 1.81 1.91 17.7 17.9 18.5 19.3 0.23", "15 (4 O) 1.81 1.87 -19.4 -19.5 -20.5 -21.4 0.45", "16 (4 O) 1.83 1.85 15.9 15.8 16.5 17.3 0.45", "17 (5 O) 1.86 2.11 -11.1 -11.1 -11.6 -12.3 0.91", "18 (4 O) 1.81 1.93 20.5 20.6 21.4 22.2 0.56", "19 (4 O) 1.84 1.87 -7.8 -7.7 -8.1 8.7 0.94", "20 (5 O) 1.84 2.08 -11.6 -11.6 -12.0 -12.6 0.93", "21 (4 O) 1.81 1.94 -17.7 -17.8 -18.7 -19.6 0.49", "22 (5 O) 1.86 2.02 23.3 23.2 23.9 25.3 0.88", "23 (4 O) 1.79 1.93 -21.9 -22.0 -22.9 -24.0 0.25", "24 (4 O) 1.86 1.90 28.1 28.3 28.9 31.2 0.58", "25 (5 O) 1.86 2.21 13.7 13.8 14.1 14.7 0.86", "26 (5 O) 1.85 2.04 -21.6 -21.9 -22.5 -23.8 0.88", "27 (5 O) 1.83 2.00 -11.4 -11.5 -11.9 -12.0 0.42", "28 (4 O) 1.82 1.85 10.9 10.8 11.3 11.8 0.61", "29 (5 O) 1.82 2.26 28.8 29.3 29.9 31.1 0.57", "30 (4 O) 1.84 1.91 8.4 8.4 9.0 9.4 0.62", "31 (4 O) 1.82 1.86 -13.7 -13.7 -14.2 -14.8 0.74", "32 (4 O) 1.78 1.88 -18.6 -18.6 -19.4 -20.6 0.84", "33 (5 O) 1.83 2.18 24.3 24.6 25.3 26.1 0.48", "34 (4 O) 1.82 1.89 -17.5 -17.6 -18.3 -19.0 0.82", "35 (5 O) 1.85 2.11 14.6 14.7 15.2 -15.4 0.90", "36 (4 O) 1.81 1.95 -28.3 -28.5 -29.6 -31.0 0.63", "37 (5 O) 1.84 2.08 -9.8 -9.8 -10.2 -10.9 0.80", "38 (5 O) 1.83 2.08 -24.6 -24.8 -25.7 -26.5 0.15", "39 (4 O) 1.84 1.94 33.0 33.0 33.9 35.9 0.17", "40 (5 O) 1.82 2.01 -16.8 -16.8 -17.6 -18.2 0.48", "41 (5 O) 1.84 1.99 -7.0 -7.0 -7.2 -7.5 0.92", "42 (4 O) 1.79 1.88 -16.1 -16.0 -16.8 -17.9 0.94", "43 (4 O) 1.83 1.87 -14.2 -14.2 -14.6 -15.6 0.98", "44 (4 O) 1.82 1.91 18.8 19.0 19.9 21.1 1.00", "45 (5 O) 1.87 2.06 -14.6 -14.7 -15.1 -16.2 0.73", "46 (4 O) 1.84 1.95 18.6 18.8 19.3 20.3 0.23", "47 (4 O) 1.80 1.89 22.1 22.2 22.9 24.0 0.49"], "mean_size_of_C_Q_MHz": {"all": {"r²SCAN": 17.9, "LAK": 18.0, "HSE06": 18.7, "semicore r²SCAN": 19.6}, "the 22 with 4 O": {"r²SCAN": 18.8, "LAK": 18.8, "HSE06": 19.5, "semicore r²SCAN": 20.6}, "the 14 with 5 O": {"r²SCAN": 16.7, "LAK": 16.8, "HSE06": 17.3, "semicore r²SCAN": 18.0}}}, "⁶⁷Zn": {"columns": "the atom (and its neighbours), its shortest and longest bonds in Å, C_Q in MHz in r²SCAN, LAK, HSE06 and semicore r²SCAN, and η in r²SCAN", "rows": ["48 (5 O) 1.93 2.47 21.7 22.1 22.0 22.6 0.20", "49 (5 O) 1.96 2.42 18.6 19.1 18.7 19.4 0.26", "50 (4 O) 1.98 2.07 13.4 13.7 13.6 14.0 0.59", "51 (4 O) 1.90 2.17 23.4 24.0 -24.2 -24.5 1.00", "52 (4 O) 1.92 2.02 -14.1 -14.3 -14.9 -14.6 0.97", "53 (4 O) 1.87 2.06 26.6 27.1 27.0 27.6 0.77", "54 (5 O) 1.92 2.24 9.3 9.4 9.6 9.1 0.72", "55 (3 O) 1.87 1.95 45.3 46.1 46.0 46.7 0.43", "56 (4 O) 1.92 2.00 19.4 19.9 19.7 19.9 0.56", "57 (4 O) 1.94 2.05 13.8 14.2 14.1 14.5 0.15", "58 (4 O) 1.87 2.17 28.2 28.7 29.0 28.0 0.66", "59 (5 O) 1.91 2.22 -16.8 -16.9 -17.2 -17.7 0.88", "60 (4 O) 1.87 2.13 29.1 29.6 29.8 30.1 0.79", "61 (4 O) 1.90 2.31 49.3 50.3 49.4 51.8 0.46", "62 (4 O) 1.95 2.08 8.5 8.7 8.8 9.1 0.46", "63 (4 O) 1.92 2.08 17.3 17.6 17.6 17.9 0.68", "64 (4 O) 1.90 2.00 18.7 19.0 19.1 18.6 0.68", "65 (5 O) 2.05 2.14 18.0 18.4 18.1 19.4 0.80", "66 (5 O) 1.95 2.26 18.9 19.3 19.2 19.0 0.77", "67 (4 O) 1.92 2.06 11.4 11.6 11.9 11.2 0.54", "68 (4 O) 1.90 2.10 14.5 14.9 15.3 14.4 0.82", "69 (3 O) 1.88 1.92 51.8 52.9 52.5 53.3 0.25", "70 (5 O) 1.93 2.38 16.9 17.3 17.5 17.4 0.17", "71 (4 O) 1.92 2.06 32.6 33.4 33.0 33.7 0.32"], "mean_size_of_C_Q_MHz": {"all": {"r²SCAN": 22.4, "LAK": 22.8, "HSE06": 22.8, "semicore r²SCAN": 23.1}, "the 15 with 4 O": {"r²SCAN": 21.4, "LAK": 21.8, "HSE06": 21.8, "semicore r²SCAN": 22.0}, "the 7 with 5 O": {"r²SCAN": 17.2, "LAK": 17.5, "HSE06": 17.5, "semicore r²SCAN": 17.8}}}, "¹⁷O": {"columns": "the atom (and its neighbours), its shortest and longest bonds in Å, C_Q in MHz in r²SCAN, LAK, HSE06 and semicore r²SCAN, and η in r²SCAN", "rows": ["72 (In3Ga) 1.84 2.41 -2.62 -2.53 -2.70 -2.62 0.76", "73 (Ga2Zn) 1.82 1.92 4.88 4.41 5.13 4.90 0.46", "74 (InGaZn2) 1.94 2.19 1.45 1.47 1.47 1.45 0.78", "75 (In2GaZn) 1.81 2.31 3.14 3.06 3.27 3.15 0.98", "76 (InGa2Zn) 1.94 2.10 -1.80 -1.68 -1.92 -1.79 0.77", "77 (GaZn2) 1.81 1.99 6.31 5.98 6.43 6.31 0.31", "78 (Ga2Zn) 1.87 1.98 6.23 5.92 6.35 6.24 0.65", "79 (Ga3) 1.84 1.94 4.37 4.08 4.60 4.39 0.64", "80 (InGa2) 1.83 2.25 -4.11 -3.92 -4.23 -4.12 0.64", "81 (InGa2) 1.83 2.30 -2.76 -2.64 -2.87 -2.77 0.64", "82 (InGaZn) 1.82 2.05 4.57 4.22 4.81 4.56 0.73", "83 (InGaZn) 1.86 2.07 5.97 5.58 6.18 5.97 0.04", "84 (In3Zn) 1.94 2.25 1.84 1.79 1.84 1.83 0.48", "85 (InGaZn) 1.82 2.12 5.63 5.25 5.85 5.63 0.52", "86 (InGaZn3) 2.01 2.31 1.69 1.63 1.75 1.68 0.55", "87 (InGaZn) 1.86 2.16 5.26 4.79 5.48 5.27 0.24", "88 (Ga3Zn) 1.85 2.12 2.69 2.58 2.77 2.70 0.68", "89 (Ga3) 1.85 1.97 5.57 5.30 5.71 5.59 0.50", "90 (Ga2Zn2) 1.95 2.06 -1.59 -1.54 1.64 -1.58 0.99", "91 (InGa2Zn) 1.93 2.21 -2.70 -2.53 -2.87 -2.71 0.95", "92 (InGa2) 1.84 2.12 5.65 5.24 5.92 5.68 0.42", "93 (In2GaZn) 1.83 2.32 3.72 -3.57 3.82 3.72 0.98", "94 (InGa2Zn) 1.93 2.24 -2.53 -2.41 -2.61 -2.53 0.94", "95 (In2GaZn) 1.99 2.18 -2.54 -2.41 -2.64 -2.51 0.12", "96 (Ga3) 1.83 2.04 4.43 4.18 4.60 4.45 0.23", "97 (InGaZn2) 1.94 2.19 2.76 2.65 2.93 2.75 0.89", "98 (Ga2Zn) 1.85 2.05 3.81 3.58 3.97 3.81 0.51", "99 (InGa2Zn) 1.88 2.19 -2.32 -2.27 -2.34 -2.31 0.40", "100 (Ga3Zn) 1.86 2.38 3.31 3.10 3.48 3.33 0.53", "101 (Ga2Zn) 1.83 2.06 4.13 3.88 4.29 4.14 0.49", "102 (InGa2) 1.91 2.09 4.97 4.52 5.25 4.97 0.52", "103 (GaZn2) 1.81 1.94 5.02 4.66 5.19 5.02 0.76", "104 (Ga2Zn) 1.82 2.00 4.82 4.39 5.07 4.83 0.77", "105 (Ga2Zn2) 1.85 2.42 4.55 4.26 4.72 4.56 0.36", "106 (GaZn2) 1.81 2.02 3.42 3.19 3.57 3.41 0.88", "107 (InGa2) 1.84 2.15 5.20 4.98 5.35 5.20 0.66", "108 (InGa3) 1.94 2.23 -1.89 -1.79 -1.99 -1.90 0.93", "109 (Ga2Zn) 1.84 1.91 5.67 5.24 5.89 5.69 0.36", "110 (In2Ga) 1.88 2.18 4.68 4.38 4.86 4.67 0.27", "111 (Ga3Zn) 1.94 2.07 -1.92 -1.83 -2.01 -1.94 0.11", "112 (InGaZn2) 1.95 2.20 -2.04 -1.95 -2.16 -2.05 0.87", "113 (In2Ga) 1.84 2.16 5.39 5.10 5.61 5.40 0.77", "114 (InGa2Zn) 1.88 2.30 -1.96 -1.93 -2.02 -1.97 0.76", "115 (In2Ga) 1.82 2.23 3.99 3.74 4.15 4.00 0.62", "116 (Ga2Zn) 1.86 1.99 4.38 4.11 4.56 4.40 0.23", "117 (Ga3) 1.81 1.88 4.17 3.78 4.41 4.19 0.20", "118 (GaZn2) 1.79 1.92 4.60 4.14 4.85 4.61 0.82", "119 (InGaZn) 1.84 2.22 4.95 4.66 5.12 4.96 0.52", "120 (GaZn2) 1.78 1.96 5.58 5.13 5.78 5.59 0.53", "121 (Ga2Zn) 1.86 1.90 6.15 5.75 6.36 6.17 0.48", "122 (InZn3) 1.93 2.14 -3.07 -2.87 -3.23 -3.06 0.32", "123 (Ga2Zn) 1.79 2.24 -5.55 -5.19 -5.79 -5.57 0.90", "124 (Ga2Zn2) 1.87 2.08 2.31 -2.20 2.45 2.31 0.93", "125 (InGa2) 1.86 2.18 4.54 4.23 4.69 4.57 0.33", "126 (InZn3) 1.96 2.11 1.94 1.91 -1.98 1.93 0.99", "127 (Ga2Zn) 1.85 1.96 3.84 3.55 3.99 3.85 0.34", "128 (GaZn2) 1.82 2.05 4.56 4.33 4.67 4.55 0.55", "129 (InGa2) 1.86 2.13 3.54 3.26 3.77 3.56 0.20", "130 (InGaZn) 1.82 2.16 4.84 4.54 5.00 4.86 0.51", "131 (InGa2Zn) 1.88 2.28 1.95 1.80 2.05 1.97 0.55", "132 (GaZn2) 1.85 1.94 5.03 4.78 5.15 5.03 0.38", "133 (InGa2Zn) 1.86 2.26 -2.63 -2.52 -2.77 -2.63 0.40", "134 (Ga2Zn2) 1.91 2.17 2.97 -2.77 3.12 2.98 0.96", "135 (Ga2Zn) 1.84 1.97 4.34 4.13 4.45 4.35 0.52", "136 (Ga2Zn2) 1.89 2.12 -3.68 -3.46 -3.83 -3.69 0.76", "137 (In2Ga2) 1.91 2.55 3.89 3.68 4.01 3.89 0.73", "138 (Ga2) 1.83 1.84 4.41 4.12 4.55 4.43 0.77", "139 (In2Ga) 1.82 2.09 4.29 3.88 4.57 4.29 0.87", "140 (Ga2Zn) 1.83 2.04 -4.63 -4.35 -4.83 -4.64 0.96", "141 (In2Zn2) 1.95 2.19 1.76 1.75 -1.76 1.76 0.96", "142 (In2GaZn) 1.85 2.47 4.70 4.43 4.90 4.71 0.19", "143 (InGaZn2) 1.89 2.24 -2.36 -2.28 -2.46 -2.37 0.57", "144 (In2Zn) 1.93 2.12 4.90 4.49 5.17 4.89 0.03", "145 (InGaZn) 1.80 2.11 5.17 4.78 5.37 5.17 0.70", "146 (InGaZn) 1.87 2.10 4.45 4.09 4.68 4.45 0.87", "147 (GaZn2) 1.81 1.96 -3.58 -3.36 -3.76 -3.59 0.94", "148 (InGa2) 1.85 2.15 4.45 4.18 4.66 4.47 0.69", "149 (Ga3) 1.83 2.11 3.75 3.57 3.88 3.75 0.87", "150 (InGaZn) 1.83 2.06 4.73 4.39 4.93 4.72 0.65", "151 (Ga2Zn2) 1.91 2.01 -2.43 -2.35 -2.48 -2.42 0.52", "152 (InGa2) 1.85 2.13 4.91 4.61 5.13 4.92 0.19", "153 (InGaZn) 1.84 2.16 4.77 4.51 4.96 4.76 0.27", "154 (Ga3) 1.86 1.99 4.69 4.50 4.82 4.70 0.10", "155 (Ga2Zn) 1.85 1.98 4.96 4.66 5.16 4.97 0.57", "156 (Ga3) 1.86 1.90 5.95 5.59 6.10 5.96 0.66", "157 (InGaZn) 1.83 2.09 5.25 4.83 5.47 5.25 0.31", "158 (Ga2Zn) 1.83 1.95 5.21 4.83 5.36 5.22 0.41", "159 (Ga2Zn2) 1.94 2.10 3.06 2.98 3.14 3.06 0.82", "160 (Ga3Zn) 1.89 2.08 1.66 1.59 1.69 1.65 0.55", "161 (InGa2) 1.88 2.17 3.15 2.94 3.34 3.16 0.80", "162 (Ga2Zn) 1.88 1.98 3.82 3.49 4.07 3.83 0.37", "163 (GaZn3) 1.90 2.02 3.00 2.90 3.07 3.01 0.89", "164 (GaZn3) 1.87 2.08 2.67 2.60 2.72 2.69 0.08", "165 (Ga2Zn) 1.84 1.97 4.42 4.25 4.52 4.43 0.85", "166 (In2GaZn) 1.87 2.40 -2.26 -2.09 -2.39 -2.27 0.70", "167 (Ga2Zn) 1.84 2.00 4.54 4.21 4.75 4.55 0.79"], "mean_size_of_C_Q_MHz": {"all": {"r²SCAN": 3.9, "LAK": 3.66, "HSE06": 4.05, "semicore r²SCAN": 3.91}, "the 58 with 3 metals": {"r²SCAN": 4.73, "LAK": 4.42, "HSE06": 4.92, "semicore r²SCAN": 4.74}, "the 36 with 4 metals": {"r²SCAN": 2.6, "LAK": 2.49, "HSE06": 2.7, "semicore r²SCAN": 2.61}}}, "run_times": ["r²SCAN ground state, with core levels and field gradients, in VASP (168 atoms): 757 s on 16 vCPUs (AMD EPYC).", "LAK ground state, with core levels and field gradients, in VASP (168 atoms): 956 s on 16 vCPUs (AMD EPYC).", "HSE06 ground state, with core levels and field gradients, in VASP (168 atoms): 2,583 s on 16 vCPUs (Intel Xeon).", "semicore r²SCAN ground state, with core levels and field gradients, in VASP (168 atoms): 2,652 s on 16 vCPUs (AMD EPYC)."]}